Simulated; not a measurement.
{"formula": "Sc6AsS4", "space_group": "Cmcm", "property": "plasma frequency and Fermi velocity", "method": {"name": "r²SCAN", "program": "The DFT code and BoltzTraP2 26.3.1", "known_error": "In our tests on 28 metals, its plasma frequencies missed the measured ones by 13% in the median and were mostly too high, most of all in the magnets Fe and FeSn, at 1.7 and 2.6 times the measured."}, "notes": ["BoltzTraP2 interpolated the bands from 4422 irreducible k-points. The sums over the Fermi surface are at 300 K, without spin–orbit coupling. The plasma frequency is Drude's, unscreened. All electrons are taken to have one mean free path λ, which isn't calculated. Correlations that make electrons heavier are left out."], "values": {"plasma_frequency_eV": 2.35, "rms_fermi_velocity_1e5_m_per_s": 2.52, "resistivity_times_mean_free_path_1e-16_ohm_m2": 25.0, "lowest_plasma_frequency_eV": 2.13, "highest_plasma_frequency_eV": 2.53, "resistivity_times_mean_free_path_along_best_axis_1e-16_ohm_m2": 23.0, "resistivity_times_mean_free_path_along_worst_axis_1e-16_ohm_m2": 26.4}, "structure": {"cell": {"a": 3.679, "b": 12.037, "c": 18.433}, "sites": [["Sc", "4a", 0, 0, 0], ["Sc", "4c", 0, 0.1661, 0.25], ["Sc", "8f", 0, 0.2726, 0.5921], ["Sc", "8f", 0, 0.4494, 0.1648], ["As", "4c", 0, 0.8287, 0.25], ["S", "8f", 0, 0.0862, 0.1258], ["S", "8f", 0, 0.3595, 0.0398]], "relaxed_in": "r²SCAN", "starting_structure": "a calculated one from the Alexandria database"}, "ground_state": {"method": "r²SCAN", "program": "dft", "energy_above_hull_meV_per_atom": 13, "magnetic_order": "none"}, "notes_on_the_results": {"notes": ["The plasma frequency is 2.53 eV along b, 2.39 along a and 2.13 along c, with a root mean square of 2.35. On their own k-mesh, these sums have 0.62 states per eV and atom at the Fermi level.", "The resistivity times λ is 23.0 × 10⁻¹⁶ Ω m² along a, 25.9 along b and 26.4 along c, with a harmonic mean of 25.0."]}, "run_times": {"this_property": ["r²SCAN single point with band energies, 15 runs (22 atoms, 216 k-points): from 27 s (bands at 110 k-points) to 2.0 min (bands at 1,105 k-points) on 16 vCPUs (AMD EPYC), summing to 20 min.", "BoltzTraP2, band interpolation and Boltzmann transport, 5 runs (22 atoms, 11 bands): from 2 s (54 irreducible k-points) to 17 s (1,740 irreducible k-points) on 4 vCPUs (Intel Xeon), summing to 29 s.", "BoltzTraP2, band interpolation and Boltzmann transport (22 atoms, 11 bands, 4,422 irreducible k-points): 67 s on 32 vCPUs (AMD EPYC).", "Together these used 6.1 vCPU-hours."]}}